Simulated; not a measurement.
{"case": "B in place of Si at the interface of CoSi₂(110) on Si(110)", "method": "The results below are calculated by density functional theory, and not measured. Each follows the name of its functional. The learned potential PET-MAD relaxed 238 starting structures. From its lowest and displacements of the best, r²SCAN in our DFT code (PAW, 500 eV, Gaussian smearing of 0.1 eV) relaxed 27 to 0.02 eV/Å on a shifted 3×3 k-mesh, and gave the listed sites' values on 6×5. The slab has a dipole correction. Its two ends are held, at the distance that PET-MAD's relaxation or else the clean cell gave, unless r²SCAN's stress across it was over 0.3 GPa and so reset that. HSE06, also in our DFT code, ran on the whole cell at r²SCAN's structures. Its value is its difference from r²SCAN on 4×3, added to r²SCAN's. Taking that on 3×3 instead moves the energies and shifts that are given by up to 0.02 eV. For 5 of HSE06's sites our DFT code warned that a state with a gap or unpaired electrons might lie lower, which wasn't pursued. Band edges are the bulk crystal's in the same functional, placed in the cell by the potential at its atoms. For the lower density, only each region's lowest site, and any undistorted rival of a distorted one, were relaxed again by r²SCAN in a wider cell, with spin where they had it and values on 3×3. The meshes leave a change of under about 0.03 eV between the densities unresolved. A site has spin only where a moment is given. Nothing has spin–orbit coupling.", "check_against_measurements": "This method failed its check against measurements: r²SCAN missed 14 segregation and partition energies at silicides and germanides by 0.46 eV (root mean square), against 0.28 eV for guessing zero, though nearly all of those rest on one study each and about half weren't at equilibrium. Its shifts at the lowest site missed 22 measured changes in the effective barrier, mostly at unknown densities of dopant, by 0.26 eV, against 0.29 eV for guessing no change, and had the right sign for only 11 of the 15 that were 0.1 eV or more. No measurement tested the segregation energy from the semiconductor's interior, which site is lowest, the barriers themselves, or any value in HSE06 or at the lower density.", "numerical_checks": "In 24 cases at contacts, r²SCAN single points in VASP came within 0.08 eV of our DFT code's for one segregation energy each and any shift, and a finer k-mesh moved those by up to 0.04 eV. A longer search found no lower site for that energy but for a form of Se in Si that only a dense sheet can take. A slab thinner by a fifth moved four dopants' energies at one contact by up to 0.07 eV from the semiconductor's interior and 0.13 eV from the metal's.", "limits": "This is one ordered interface at 0 K, with one dopant atom in each cell. It has no steps, dislocations, vacancies, clusters or second phases, which can dominate a real sample, and nothing tests whether so much of the dopant would dissolve.", "interface": "Calculated figures here are r²SCAN's, unless another method is named. CoSi₂ (fluorite type, space group Fm-3m, with a = 5.32 Å before straining) is laid with its (110) face on Si(110), and its [0 0 1] direction along the semiconductor's [0 0 1]. The semiconductor has r²SCAN's own lattice, and the contact is strained to fit it, by +2.4% both along that direction and across it. That leaves it under a mean tension of 4.4 GPa, which a relaxed film lacks. That stress lowers a dopant's energy inside the contact by about 0.14 eV for each 5 Å³ that it adds, and does the opposite for one that shrinks the crystal. The Si ends in a plane of 6 Si. The next plane has 6 Si and 3 Co, and the one over it 6 Si and 3 Co. The bonds from the semiconductor to the contact, up to 1.2 times the sum of the covalent radii, are 3 Si–Si of 2.34 Å and 3 Si–Co of 2.32 Å. The slab has 29 Å of the semiconductor under 15 Å of the contact. The contact's far face is held on the strained crystal's sites, and is bare. Hydrogen closes every bond of the semiconductor's far face. The learned potential PET-MAD searched over where each crystal ends and how the two lie, with single atoms of Co and Si added or removed, and r²SCAN relaxed 7 of its lowest structures. The lowest of those was taken. Short anneals with that potential then found no lower arrangement of the same atoms. The search may have missed a lower structure, and kept only abrupt ones, so any mixing or further reaction of the two crystals is left out. The structure wasn't compared with a measured one.", "definitions": "The segregation energy is that of the cell with B on the lowest site found at the interface, less that with it on the lowest found in one side's interior, both in place of Si. It is negative where the dopant prefers the interface, which reaches from about 5.1 Å under the boundary to 3.7 Å over it. The boundary is the height at which Si, below, meets CoSi₂. The energies in sites count from that lowest site at the interface. Every cell is neutral and has one dopant, so in an interior too the dopants form a sheet. Its carriers can pass to the other side, 1 to 2 nm away, so that reference isn't a bulk crystal's at a set Fermi level. The shift is the doped cell's barrier for electrons less the clean cell's, from the electrostatic potential at the deep atoms of each side, so that it includes any band bending in the first 1 to 2 nm. The barrier for holes changes by as much the other way. A barrier lies between the Fermi level and a band edge of bulk Si, and is negative where the Fermi level is in that band. B was also tried in place of Co or as an interstitial, with DFT only where the potential put that near the lowest. Sites that replace different atoms are compared at the chemical potentials that the crystals Si and CoSi₂ set.", "warnings": ["In r²SCAN the fit leaves CoSi₂ under a mean tension of 4.4 GPa, which can move a misfitting dopant's energy there by tenths of an eV from a relaxed film's.", "Some of these results are doubtful; see the notes after them."], "dopant_density_in_1e14_per_cm2": 1.59, "segregation_energy_eV": {"from the interior of Si": {"r2SCAN": -0.59, "HSE06": -0.74}, "from the interior of CoSi₂": {"r2SCAN": -1.44, "HSE06": -1.43}}, "electron_barrier_shift_eV": {"r2SCAN": 0.42, "HSE06": 0.54}, "lowest_site_at_the_interface": {"relaxed_in": "r2SCAN", "place": "the second atomic layer of Si", "sort": "in place of Si", "height_over_the_boundary_A": -2.9, "neighbours": "4 Si at 2.05 to 2.08 Å", "replaces_atom": 88}, "partition_energy_eV": {"inside CoSi₂ less inside Si": {"r2SCAN": 0.85, "HSE06": 0.69}}, "barriers_eV": {"r2SCAN": {"clean": {"for electrons": 0.33, "for holes": 0.45}, "doped": {"for electrons": 0.75, "for holes": 0.03}}, "HSE06": {"clean": {"for electrons": 0.45, "for holes": 0.7}, "doped": {"for electrons": 0.99, "for holes": 0.16}}}, "at_a_lower_density_in_r2SCAN": {"dopant_density_in_1e14_per_cm2": 0.8, "segregation_energy_eV": {"from the interior of Si": -0.53, "from the interior of CoSi₂": -1.38}, "electron_barrier_shift_eV": 0.22, "neighbours_at_the_interface": "4 Si at 2.06 to 2.08 Å"}, "over_all_sorts_of_site_in_r2SCAN": {"lowest_sort": {"at the interface": "in place of Si", "inside Si": "in place of Si", "inside CoSi₂": "in place of Co"}, "segregation_energy_eV": {"from the interior of Si": -0.59, "from the interior of CoSi₂": -0.08}, "electron_barrier_shift_eV": 0.42}, "sites": [{"relaxed_in": "r2SCAN", "place": "the interior of Si", "sort": "in place of Si", "height_over_the_boundary_A": -16.4, "neighbours": "4 Si at 2.08 Å", "replaces_atom": 45, "counts_as_the_interface": false, "energy_eV": {"r2SCAN": 0.59, "HSE06": 0.74}, "raises_the_upper_ends_levels_against_the_lowers_by_eV": {"r2SCAN": -0.55}}, {"relaxed_in": "r2SCAN", "place": "the fifth atomic layer of Si", "sort": "in place of Si", "height_over_the_boundary_A": -8.7, "neighbours": "4 Si at 2.07 to 2.09 Å", "replaces_atom": 53, "counts_as_the_interface": false, "energy_eV": {"r2SCAN": 0.44}, "raises_the_upper_ends_levels_against_the_lowers_by_eV": {"r2SCAN": -0.49}}, {"relaxed_in": "r2SCAN", "place": "the third atomic layer of Si", "sort": "in place of Si", "height_over_the_boundary_A": -4.8, "neighbours": "4 Si at 2.06 to 2.09 Å", "replaces_atom": 85, "counts_as_the_interface": true, "energy_eV": {"r2SCAN": 0.2, "HSE06": 0.25}, "electron_barrier_shift_eV": {"r2SCAN": 0.5, "HSE06": 0.74}}, {"relaxed_in": "r2SCAN", "place": "the second atomic layer of Si", "sort": "in place of Si", "height_over_the_boundary_A": -2.9, "neighbours": "4 Si at 2.05 to 2.08 Å", "replaces_atom": 88, "counts_as_the_interface": true, "energy_eV": {"r2SCAN": 0.0, "HSE06": 0.0}, "electron_barrier_shift_eV": {"r2SCAN": 0.42, "HSE06": 0.54}}, {"relaxed_in": "r2SCAN", "place": "the second atomic layer of Si", "sort": "in place of Si", "height_over_the_boundary_A": -2.9, "neighbours": "4 Si at 2.07 to 2.10 Å", "replaces_atom": 87, "counts_as_the_interface": true, "energy_eV": {"r2SCAN": 0.16}, "electron_barrier_shift_eV": {"r2SCAN": 0.41}}, {"relaxed_in": "r2SCAN", "place": "the first atomic layer of Si", "sort": "in place of Si", "height_over_the_boundary_A": -0.9, "neighbours": "5 Si at 2.07 to 2.40 Å", "replaces_atom": 89, "counts_as_the_interface": true, "energy_eV": {"r2SCAN": 0.14, "HSE06": 0.11}, "electron_barrier_shift_eV": {"r2SCAN": 0.17, "HSE06": 0.23}}, {"relaxed_in": "r2SCAN", "place": "the interior of CoSi₂", "sort": "in place of Si", "height_over_the_boundary_A": 8.3, "neighbours": "4 Co at 1.99 to 2.12 Å", "replaces_atom": 134, "moved_off_that_site_A": 0.5, "counts_as_the_interface": false, "energy_eV": {"r2SCAN": 1.44, "HSE06": 1.43}}, {"relaxed_in": "r2SCAN", "place": "the interior of CoSi₂", "sort": "in place of Si", "height_over_the_boundary_A": 8.3, "neighbours": "4 Co at 1.99 to 2.27 Å", "replaces_atom": 134, "moved_off_that_site_A": 0.4, "counts_as_the_interface": false, "energy_eV": {"r2SCAN": 1.46}}, {"relaxed_in": "r2SCAN", "place": "the interior of CoSi₂", "sort": "in place of Co", "height_over_the_boundary_A": 8.3, "neighbours": "8 Si at 2.28 to 2.35 Å", "replaces_atom": 133, "counts_as_the_interface": false, "energy_eV": {"r2SCAN": 0.08}}, {"relaxed_in": "r2SCAN", "place": "the interior of CoSi₂", "sort": "in place of Co", "height_over_the_boundary_A": 10.1, "neighbours": "8 Si at 2.28 to 2.35 Å", "replaces_atom": 136, "counts_as_the_interface": false, "energy_eV": {"r2SCAN": 0.12}}], "change_in_an_electrons_potential_energy": {"about": "In r²SCAN, with the dopant on that lowest site: the median over the other atoms in slices of 4 Å, against the deep atoms of Si.", "height_over_the_boundary_A": [-30, -26, -21, -17, -13, -10, -6, -2, 2, 6, 10, 15], "eV": [0.0, 0.0, 0.0, 0.0, 0.01, 0.02, 0.02, -0.25, -0.37, -0.4, -0.41, -0.42]}, "structures": {"about": "Cartesian positions in Å, both relaxed in r²SCAN. The doped one has the lowest site at the interface, and began from PET-MAD's relaxed structure. Atoms count from 1.", "cell": [[3.8496, 5.4442, 0.0], [-7.6993, 5.4442, 0.0], [0.0, 0.0, 59.6673]], "boundary_z": 37.56, "held_atoms": [1, 2, 3, 4, 13, 14, 15, 16, 25, 26, 27, 28, 37, 38, 39, 40, 41, 42, 142, 143, 144, 145, 146, 147, 160, 161, 162, 163, 164, 165, 178, 179, 180, 181, 182, 183], "clean": ["Si -1.931 8.171 7.786", "Si -3.855 4.066 7.786", "Si -3.855 5.439 9.695", "Si -1.931 6.798 9.695", "Si -1.931 8.159 11.618", "Si -3.856 4.076 11.617", "Si -3.856 5.435 13.541", "Si -1.931 6.797 13.541", "Si -1.932 8.156 15.465", "Si -3.856 4.073 15.465", "Si -3.857 5.433 17.390", "Si -1.932 6.794 17.390", "Si 1.919 2.726 7.786", "Si -3.856 9.510 7.786", "Si 3.844 5.439 9.695", "Si -5.780 6.798 9.695", "Si 1.919 2.715 11.618", "Si -3.856 9.520 11.617", "Si 3.843 5.435 13.541", "Si -5.781 6.797 13.541", "Si 1.918 2.712 15.465", "Si -3.856 9.518 15.465", "Si 3.842 5.433 17.390", "Si -5.782 6.794 17.390", "Si -1.930 2.726 7.786", "Si -0.006 4.066 7.786", "Si -0.006 5.439 9.695", "Si 1.919 6.798 9.695", "Si -1.931 2.715 11.617", "Si -0.006 4.075 11.617", "Si -0.007 5.435 13.541", "Si 1.918 6.797 13.540", "Si -1.932 2.712 15.465", "Si -0.007 4.073 15.465", "Si -0.007 5.433 17.390", "Si 1.918 6.794 17.390", "H -1.930 7.303 6.570", "H -3.856 4.933 6.570", "H -5.779 7.303 6.570", "H -3.856 10.378 6.570", "H -1.930 1.859 6.569", "H -0.006 4.934 6.570", "Si -1.933 8.154 19.315", "Si -3.857 4.071 19.314", "Si -3.858 5.431 21.239", "Si -1.933 6.792 21.240", "Si -1.933 8.152 23.165", "Si -3.858 4.069 23.162", "Si -3.859 5.429 25.087", "Si -1.934 6.790 25.090", "Si -1.934 8.149 27.016", "Si -3.859 4.066 27.010", "Si -3.859 5.426 28.933", "Si -1.934 6.787 28.943", "Si -1.935 8.147 30.871", "Si -3.859 4.063 30.853", "Si 1.917 2.710 19.315", "Si -3.857 9.515 19.314", "Si 3.841 5.431 21.239", "Si -5.782 6.792 21.240", "Si 1.916 2.708 23.165", "Si -3.858 9.513 23.162", "Si 3.841 5.429 25.087", "Si -5.783 6.790 25.090", "Si 1.915 2.705 27.016", "Si -3.859 9.511 27.010", "Si 3.840 5.426 28.933", "Si -5.784 6.787 28.943", "Si 1.915 2.703 30.871", "Si -3.859 9.507 30.853", "Si -1.933 2.710 19.315", "Si -0.008 4.071 19.314", "Si -0.008 5.431 21.239", "Si 1.917 6.792 21.240", "Si -1.933 2.708 23.165", "Si -0.008 4.069 23.162", "Si -0.009 5.429 25.087", "Si 1.916 6.790 25.090", "Si -1.934 2.705 27.016", "Si -0.009 4.066 27.010", "Si -0.010 5.426 28.933", "Si 1.915 6.787 28.943", "Si -1.935 2.703 30.871", "Si -0.010 4.063 30.853", "Si -3.861 5.427 32.769", "Si -1.935 6.786 32.802", "Si -1.937 8.145 34.738", "Si -3.861 4.051 34.671", "Si -3.864 5.401 36.583", "Si -1.937 6.866 36.732", "Si -3.852 9.702 38.624", "Co -1.927 8.334 38.517", "Si -3.853 7.217 38.647", "Co -3.852 5.763 40.330", "Si -5.778 4.417 40.329", "Si -5.775 7.059 40.430", "Co -1.929 8.495 42.187", "Si -3.858 7.157 42.209", "Si -3.851 9.812 42.200", "Si 3.839 5.427 32.769", "Si -5.785 6.786 32.802", "Si 1.913 2.701 34.737", "Si -3.861 9.495 34.671", "Si -3.865 10.845 36.583", "Si -5.787 6.866 36.732", "Si -0.002 4.258 38.624", "Co 1.922 2.890 38.517", "Si -0.003 1.773 38.647", "Co -0.002 0.319 40.330", "Si 1.921 4.417 40.329", "Si -1.925 1.615 40.430", "Co 1.920 3.050 42.187", "Si -0.008 1.713 42.209", "Si -0.002 4.367 42.200", "Si -0.011 5.427 32.769", "Si 1.914 6.786 32.802", "Si -1.937 2.701 34.737", "Si -0.012 4.051 34.671", "Si -0.015 5.401 36.582", "Si -1.938 1.421 36.732", "Si -3.852 4.258 38.624", "Co -1.927 2.890 38.517", "Si -0.003 7.217 38.647", "Co -0.002 5.763 40.330", "Si -1.928 4.417 40.329", "Si -1.926 7.059 40.430", "Co -1.929 3.050 42.187", "Si -0.008 7.157 42.209", "Si -3.851 4.367 42.200", "Co -0.007 5.763 44.041", "Si -1.934 4.454 44.033", "Si -1.929 7.079 44.030", "Co -1.931 3.039 45.856", "Si -0.009 7.176 45.861", "Si -3.854 4.348 45.863", "Co -0.009 5.762 47.708", "Si -1.936 4.451 47.682", "Si -1.931 7.069 47.681", "Co -1.935 3.035 49.510", "Si -0.013 7.189 49.512", "Si -3.857 4.328 49.501", "Co -0.012 5.755 51.332", "Si -1.937 4.436 51.332", "Si -1.937 7.074 51.332", "Co -1.938 3.033 53.167", "Si -0.013 7.158 53.167", "Si -3.863 4.352 53.167", "Co -0.007 0.319 44.040", "Si 1.915 4.454 44.033", "Si -1.929 1.635 44.030", "Co 1.919 3.039 45.857", "Si -0.008 1.732 45.861", "Si -0.005 4.348 45.863", "Co -0.009 0.318 47.708", "Si 1.913 4.451 47.682", "Si -1.931 1.625 47.681", "Co 1.914 3.035 49.510", "Si -0.013 1.745 49.512", "Si -0.007 4.328 49.501", "Co -0.012 0.311 51.332", "Si 1.913 4.436 51.332", "Si -1.937 1.630 51.332", "Co 1.912 3.033 53.167", "Si -0.013 1.714 53.167", "Si -0.013 4.352 53.167", "Co -3.856 5.763 44.041", "Si -5.784 4.454 44.033", "Si -5.779 7.079 44.030", "Co -1.931 8.483 45.856", "Si -3.858 7.176 45.861", "Si -3.855 9.793 45.863", "Co -3.858 5.762 47.708", "Si -5.786 4.451 47.682", "Si -5.780 7.069 47.681", "Co -1.935 8.480 49.510", "Si -3.863 7.190 49.512", "Si -3.857 9.772 49.501", "Co -3.862 5.755 51.332", "Si -5.787 4.436 51.332", "Si -5.787 7.074 51.332", "Co -1.938 8.477 53.167", "Si -3.863 7.158 53.167", "Si -3.863 9.796 53.167"], "doped": ["Si -1.931 8.171 7.940", "Si -3.855 4.066 7.940", "Si -3.855 5.439 9.848", "Si -1.931 6.798 9.849", "Si -1.931 8.159 11.772", "Si -3.856 4.076 11.771", "Si -3.856 5.436 13.696", "Si -1.931 6.797 13.695", "Si -1.932 8.157 15.621", "Si -3.857 4.074 15.621", "Si -3.857 5.434 17.547", "Si -1.932 6.795 17.546", "Si 1.919 2.726 7.940", "Si -3.855 9.510 7.940", "Si 3.844 5.439 9.849", "Si -5.780 6.798 9.849", "Si 1.919 2.715 11.772", "Si -3.856 9.520 11.771", "Si 3.843 5.436 13.695", "Si -5.781 6.797 13.695", "Si 1.918 2.713 15.620", "Si -3.857 9.519 15.619", "Si 3.842 5.434 17.544", "Si -5.782 6.795 17.544", "Si -1.930 2.726 7.940", "Si -0.006 4.066 7.940", "Si -0.006 5.439 9.849", "Si 1.919 6.798 9.848", "Si -1.931 2.715 11.771", "Si -0.006 4.076 11.771", "Si -0.007 5.436 13.695", "Si 1.918 6.797 13.694", "Si -1.932 2.713 15.619", "Si -0.007 4.074 15.619", "Si -0.008 5.434 17.544", "Si 1.917 6.795 17.544", "H -1.930 7.303 6.723", "H -3.856 4.933 6.723", "H -5.779 7.303 6.724", "H -3.856 10.378 6.724", "H -1.930 1.859 6.723", "H -0.006 4.934 6.723", "Si -1.933 8.155 19.472", "Si -3.858 4.072 19.473", "Si -3.858 5.431 21.401", "Si -1.933 6.793 21.398", "Si -1.934 8.152 23.325", "Si -3.859 4.071 23.329", "Si -3.859 5.428 25.260", "Si -1.934 6.791 25.252", "Si -1.934 8.148 27.181", "Si -3.860 4.070 27.192", "Si -3.861 5.424 29.130", "Si -1.937 6.790 29.114", "Si -1.941 8.149 31.048", "Si -3.862 4.082 31.080", "Si 1.917 2.711 19.469", "Si -3.857 9.517 19.468", "Si 3.841 5.432 21.392", "Si -5.782 6.793 21.394", "Si 1.917 2.709 23.319", "Si -3.858 9.515 23.315", "Si 3.841 5.431 25.239", "Si -5.783 6.791 25.244", "Si 1.916 2.709 27.167", "Si -3.857 9.511 27.159", "Si 3.840 5.432 29.076", "Si -5.780 6.788 29.091", "Si 1.930 2.691 31.023", "Si -3.864 9.521 30.997", "Si -1.933 2.711 19.469", "Si -0.008 4.072 19.467", "Si -0.009 5.432 21.392", "Si 1.916 6.793 21.393", "Si -1.934 2.709 23.318", "Si -0.009 4.069 23.315", "Si -0.010 5.430 25.237", "Si 1.915 6.791 25.241", "Si -1.936 2.708 27.166", "Si -0.011 4.068 27.158", "Si -0.009 5.426 29.080", "Si 1.913 6.789 29.086", "Si -1.946 2.715 31.005", "Si -0.004 4.051 30.991", "Si -3.842 5.312 33.117", "Si -1.957 6.789 32.989", "Si -1.715 8.320 34.811", "B -3.860 4.070 34.777", "Si -3.848 5.273 36.439", "Si -1.953 6.860 36.706", "Si -3.861 9.692 38.632", "Co -1.935 8.336 38.494", "Si -3.848 7.180 38.593", "Co -3.855 5.762 40.311", "Si -5.778 4.415 40.313", "Si -5.776 7.057 40.413", "Co -1.931 8.489 42.172", "Si -3.858 7.149 42.195", "Si -3.852 9.809 42.195", "Si 3.819 5.473 32.897", "Si -5.740 6.733 32.936", "Si 1.910 2.715 34.810", "Si -3.807 9.468 34.733", "Si -3.892 10.856 36.599", "Si -5.753 6.805 36.747", "Si 0.002 4.245 38.643", "Co 1.925 2.876 38.505", "Si -0.009 1.750 38.618", "Co -0.005 0.319 40.335", "Si 1.921 4.413 40.328", "Si -1.929 1.615 40.416", "Co 1.920 3.042 42.181", "Si -0.010 1.709 42.205", "Si -0.003 4.364 42.196", "Si -0.019 5.458 32.874", "Si 1.886 6.835 32.953", "Si -2.156 2.889 34.803", "Si -0.063 4.032 34.730", "Si -0.016 5.403 36.614", "Si -1.961 1.465 36.726", "Si -3.852 4.265 38.588", "Co -1.928 2.902 38.522", "Si -0.007 7.199 38.617", "Co -0.002 5.764 40.336", "Si -1.935 4.420 40.328", "Si -1.927 7.062 40.404", "Co -1.932 3.046 42.183", "Si -0.010 7.156 42.204", "Si -3.854 4.369 42.184", "Co -0.006 5.762 44.039", "Si -1.934 4.452 44.026", "Si -1.930 7.080 44.022", "Co -1.932 3.039 45.853", "Si -0.009 7.175 45.856", "Si -3.855 4.348 45.857", "Co -0.009 5.761 47.704", "Si -1.936 4.451 47.679", "Si -1.931 7.068 47.676", "Co -1.934 3.034 49.508", "Si -0.012 7.188 49.509", "Si -3.857 4.328 49.500", "Co -0.012 5.755 51.332", "Si -1.937 4.436 51.332", "Si -1.937 7.074 51.332", "Co -1.938 3.033 53.167", "Si -0.013 7.158 53.167", "Si -3.863 4.352 53.167", "Co -0.007 0.315 44.040", "Si 1.915 4.448 44.026", "Si -1.929 1.633 44.027", "Co 1.918 3.037 45.854", "Si -0.009 1.729 45.857", "Si -0.005 4.346 45.859", "Co -0.009 0.317 47.705", "Si 1.913 4.450 47.679", "Si -1.931 1.624 47.677", "Co 1.915 3.034 49.508", "Si -0.013 1.744 49.508", "Si -0.007 4.328 49.500", "Co -0.012 0.311 51.332", "Si 1.913 4.436 51.332", "Si -1.937 1.630 51.332", "Co 1.912 3.033 53.167", "Si -0.013 1.714 53.167", "Si -0.013 4.352 53.167", "Co -3.856 5.760 44.033", "Si -5.784 4.448 44.023", "Si -5.779 7.076 44.025", "Co -1.932 8.482 45.852", "Si -3.858 7.172 45.854", "Si -3.855 9.789 45.859", "Co -3.858 5.761 47.704", "Si -5.786 4.450 47.679", "Si -5.780 7.067 47.677", "Co -1.934 8.478 49.508", "Si -3.862 7.188 49.509", "Si -3.856 9.772 49.500", "Co -3.862 5.755 51.332", "Si -5.787 4.436 51.332", "Si -5.787 7.074 51.332", "Co -1.938 8.477 53.167", "Si -3.863 7.158 53.167", "Si -3.863 9.796 53.167"]}, "notes_on_the_results": {"warnings": ["In r²SCAN the Fermi level of the doped cell lies at or past a band edge of Si. Carriers then limit the shift, which depends on the method's gap and the slab's thickness.", "In r²SCAN a site about halfway to the interior of Si differs from the like site there by −0.15 eV, so that reference depends on its depth or its neighbours.", "Inside CoSi₂, r²SCAN puts B 1.36 eV lower in place of Co, so the main value from there isn't counted from its lowest site."]}, "run_times": ["r²SCAN relaxation in our DFT code, 31 runs (183 to 366 atoms): 172 to 619 s each on 16 vCPUs (AMD EPYC).", "search of the dopant's sites with the learned potential PET-MAD (183 atoms): 655 s on 16 vCPUs (Intel Xeon).", "r²SCAN single point in our DFT code, 30 runs (2 to 183 atoms): 3 to 1,476 s each on 16 vCPUs (AMD EPYC).", "HSE06 single point in our DFT code, 12 runs (183 atoms): 321 to 495 s each on 32 vCPUs (AMD EPYC).", "r²SCAN relaxation in our DFT code, 3 runs (366 atoms): 279 to 407 s each on 32 vCPUs (AMD EPYC).", "r²SCAN single point in our DFT code, 4 runs (366 atoms): 238 to 497 s each on 32 vCPUs (AMD EPYC).", "r²SCAN band edges of a bulk crystal in our DFT code, 2 runs (2 atoms): 5 s each on 16 vCPUs (AMD EPYC).", "HSE06 band edges of a bulk crystal in our DFT code (2 atoms): 7 s on 16 vCPUs (AMD EPYC)."]}